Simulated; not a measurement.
{"formula": "Na2Zn2O3", "space_group": "P2_1/c", "property": "Seebeck coefficient against doping and temperature", "of": {"carriers": "electrons"}, "method": {"name": "Boltzmann equation at a constant relaxation time, on HSE06's bands with spin–orbit coupling, as our own script fitted them to its levels and r²SCAN's", "program": "The DFT code and BoltzTraP2 26.3.1", "known_error": "In our only tests with gaps over 1 eV in r²SCAN, on three oxides and TiCoSb, whose gaps reach 2.2 eV, it fell short of all 14 measured coefficients, typically by a third."}, "notes": ["BoltzTraP2 interpolated the bands from 161 k-points that symmetry leaves distinct, and misses further points near the edges by about 2 meV.", "Each mass is that of one parabolic band with as many electrons and the same conductivity or Seebeck coefficient.", "The values without an axis are for grains of all orientations side by side. In so low a symmetry the axes are the conductivity's principal ones, which are found anew at each doping and temperature.", "While one sign of carrier conducts, the coefficient depends on how the relaxation time changes with energy, and not on its length. The second set of values has scattering in proportion to the density of states, which in doped crystals missed measurements by more, nearly always falling short, and sometimes had the wrong sign.", "The highest power factor is sought among the dopings of 10¹⁷ to 10²¹ per cm³ that give the coefficient the carriers' own sign, and leave the Fermi level within 0.5 eV of the gap.", "Doping only moves the Fermi level in the static crystal's bands, which is crude at 10²¹ per cm³. Phonon drag and polarons are left out, and whether the crystal can be so doped or so heated isn't calculated.", "The remaining notes are on the crystal's structure and ground state.", "A real form can lie above another if it is made at high pressure or temperature. DFT can also misrank two forms, as r²SCAN puts rutile above anatase, and hcp Co above bcc.", "The gap of an oxide of Zn, Cd, In or tetravalent Sn in r²SCAN is often half the real one."], "caution": "Some of these results are doubtful; see the notes after them.", "structure": {"cell": {"a": 5.782, "b": 5.88, "c": 5.925, "beta": 118.13}, "sites": [["Na", "4e", 0.1383, 0.1565, 0.4037], ["Zn", "4e", 0.3406, 0.6233, 0.5786], ["O", "2a", 0, 0, 0], ["O", "4e", 0.3586, 0.5886, 0.2453]], "relaxed_in": "r²SCAN", "starting_structure": "a calculated one from the Materials Project"}, "values": {"net_doping_per_cm3": [1e+18, 1e+19, 1e+20, 1e+21], "seebeck_coefficient_microvolt_per_K": {"300 K": [-344, -160, -45, null], "600 K": [-434, -241, -87, null], "900 K": [-488, -293, -122, null]}, "seebeck_coefficient_with_scattering_by_density_of_states_microvolt_per_K": {"300 K": [-296, -121, -25, null], "600 K": [-384, -195, -53, null], "900 K": [-436, -242, -80, null]}, "seebeck_coefficient_by_axis_microvolt_per_K": {"best conducting": {"300 K": [-344, -160, -45, null], "600 K": [-434, -241, -87, null], "900 K": [-488, -293, -122, null]}, "second": {"300 K": [-344, -161, -45, null], "600 K": [-434, -242, -87, null], "900 K": [-489, -294, -122, null]}, "third": {"300 K": [-344, -160, -45, null], "600 K": [-434, -241, -86, null], "900 K": [-488, -293, -122, null]}}, "conductivity_over_relaxation_time_1e18_per_ohm_m_s": {"300 K": [0.088, 0.87, 8.0, null], "600 K": [0.085, 0.85, 7.8, null], "900 K": [0.082, 0.82, 7.7, null]}, "conductivity_over_relaxation_time_by_axis_1e18_per_ohm_m_s": {"best conducting": {"300 K": [0.092, 0.91, 8.3, null], "600 K": [0.089, 0.88, 8.1, null], "900 K": [0.086, 0.85, 8.0, null]}, "second": {"300 K": [0.089, 0.88, 8.1, null], "600 K": [0.086, 0.86, 8.0, null], "900 K": [0.083, 0.83, 7.8, null]}, "third": {"300 K": [0.084, 0.83, 7.5, null], "600 K": [0.081, 0.8, 7.4, null], "900 K": [0.078, 0.77, 7.3, null]}}, "fermi_level_above_the_conduction_band_bottom_eV": {"300 K": [-0.04, 0.04, 0.23, null], "600 K": [-0.13, 0.0, 0.23, null], "900 K": [-0.25, -0.06, 0.21, null]}, "conductivity_mass_in_electron_masses": {"300 K": [0.32, 0.32, 0.35, null], "600 K": [0.33, 0.33, 0.36, null], "900 K": [0.34, 0.35, 0.37, null]}, "seebeck_mass_in_electron_masses": {"300 K": [0.31, 0.31, 0.32, null], "600 K": [0.32, 0.32, 0.33, null], "900 K": [0.32, 0.32, 0.33, null]}, "highest_power_factor_over_relaxation_time_1e10_W_per_m_K2_s": {"300 K": 2.3, "600 K": 6.3, "900 K": 12}, "doping_at_that_power_factor_per_cm3": {"300 K": 2e+19, "600 K": 4e+19, "900 K": 8e+19}, "seebeck_coefficient_at_that_power_factor_microvolt_per_K": {"300 K": -132, "600 K": -132, "900 K": -134}, "gap_of_these_bands_eV": 2.72}, "ground_state": {"method": "r²SCAN", "program": "dft", "energy_above_hull_meV_per_atom": 6, "magnetic_order": "none"}, "notes_on_the_results": {"notes": ["The bands are r²SCAN's, corrected by a fit to HSE06's own levels at 40 k-points. Near the edges the fit misses a point that is left out of it by about 3 meV, on average.", "The bands have a gap of 2.72 eV, against a gap of 1.57 eV in r²SCAN with spin–orbit coupling.", "Within 0.3 eV of their bottom, the conduction bands have minima at Γ (one valley).", "A null Seebeck coefficient at one doping is where the Fermi level would lie over 0.5 eV beyond the gap, which wasn't calculated.", "The remaining notes are on the crystal's structure and ground state.", "The crystal lies 6 meV per atom above another structure of this formula, one from the Materials Project in space group P4_32_12."]}, "run_times": {"this_property": ["r²SCAN+SOC single point with band energies, 5 runs (14 atoms, 60 k-points): from 10 s (bands at 10 k-points) to 56 s (bands at 42 k-points) on 16 vCPUs (Intel Xeon), summing to 2.1 min.", "Gaussian-process model of a hybrid's correction to the bands, 3 runs: 1 to 2 s each on 4 vCPUs (AMD EPYC), summing to 5 s.", "HSE06+SOC single point with band energies, 2 runs (14 atoms, 3×3×3 k-mesh, light settings): 90 s (bands at 12 k-points) and 3.3 min (bands at 18 k-points) on 16 vCPUs (Intel Xeon).", "BoltzTraP2, band interpolation and Boltzmann transport (14 atoms, 8 bands, 161 irreducible k-points): 7 s on 4 vCPUs (AMD EPYC).", "BoltzTraP2, band interpolation and search for valleys (14 atoms, 8 bands, 161 irreducible k-points): 4 s on 4 vCPUs (AMD EPYC).", "Together these used 1.9 vCPU-hours."]}}